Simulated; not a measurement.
{"title": "Cl* + H* → HCl(g), with one atom from each of two neighbouring top atoms that aren't dimerised (SiH–Cl and SiH–H) on otherwise H-covered Ge(001)-2×1, with its top layer of Si", "sort": "recombinative desorption", "process": "epitaxy on Ge from the vapour, or its doping, pretreatment or contamination", "equation": "Cl* + H* → HCl(g)", "surface": "H-covered Ge(001)-2×1, with its top layer of Si: rows of dimers, of which one in eight is opened into two units like those of the dihydride. Each dangling bond bears H, except at the reacting site. The site is two neighbouring top atoms that aren't dimerised (Si and Si), of which the first bears Cl and the second H. Each also has an outer H. In this step one atom leaves each of the two, so that they can dimerise. Both can instead leave one of them, which for H₂ on Si has a far lower barrier, so this needn't be the face's own. In the equation, * marks a group on the surface.", "series": [{"series": "recombinative desorption, as the top layers change (reaction: Cl* + H* → HCl(g); crystal: Ge; face: (001)-2×1; cover of the other sites: H; site: two neighbouring top atoms that aren't dimerised)", "what_changes": "the top layers", "here": "with its top layer of Si, with one atom from each of two neighbouring top atoms that aren't dimerised (SiH–Cl and SiH–H)"}, {"series": "recombinative desorption, as the site changes (reaction: Cl* + H* → HCl(g); crystal: Ge; face: (001)-2×1; cover of the other sites: H; top layers: with its top layer of Si)", "what_changes": "the site", "here": "with one atom from each of two neighbouring top atoms that aren't dimerised (SiH–Cl and SiH–H)"}, {"series": "recombinative desorption, as the reaction changes (crystal: Ge; face: (001)-2×1; cover of the other sites: H; site: two neighbouring top atoms that aren't dimerised; top layers: with its top layer of Si)", "what_changes": "the reaction", "here": "Cl* + H* → HCl(g), with one atom from each of two neighbouring top atoms that aren't dimerised (SiH–Cl and SiH–H)"}], "method": {"slab": "The slab has 7 atomic layers, and was built at the bulk's r²SCAN+rVV10 lattice constants. Its lowest two layers are held, as is the underside's ending of H. The top's reconstruction and cover were chosen, and weren't tested against others. For this record DFT relaxed all but the 64 held atoms of the slab's 162 (Ge₉₆Si₁₆H₄₉Cl), in a periodic cell of 16.00 by 16.00 Å at 90° (2.56 nm²) that is 25 Å high.", "dft": "Plane-wave PAW DFT in our DFT code, with a cutoff of 510 eV (around which the plane waves fade out), the single k-point (0.25, 0.25), Gaussian smearing of 0.02 eV and a dipole correction. Each gas is one molecule in a box, at the same cutoff. Structures were converged on r²SCAN+rVV10's own forces, to 0.03 eV/Å unless a doubt says otherwise, by our optimiser, in which a learned potential only chooses the next point. Each energy is then a single point with a search for lower electronic states, magnetic ones included. The values in HSE06-D3(BJ), rev-vdW-DF2, RPBE and ωB97M-V are such single points on r²SCAN+rVV10's structures, and not those methods' own minima or saddles. RPBE has no dispersion term, so can put a state that dispersion binds, as it does a large adsorbed molecule, far too high.", "search": "Paths were searched with the potential PET-MAD (PET-MAD-S 1.6, learned from r²SCAN without spin), with D3(BJ) added. From 1 choice of reacting atoms it relaxed 95 poses with the bonds half made, tried to climb from 2 of them to saddles, and drove the bonds from 26 other starts, and found 2 paths, repeats included. 2 of the lowest paths were then tried in DFT. The record gives one that runs downhill from the gas if there is one, and otherwise the lowest, preferring those without side reactions. Each saddle has a negative curvature in DFT, and was followed down on both sides. A lower path, or another reaction altogether, may exist.", "zero_point_terms": "They are harmonic, from the vibrations of 10 atoms at and around the reacting bonds, with all the others held. Each is for r²SCAN+rVV10's own states, and needn't suit a method whose value is between others."}, "known_errors": ["This sort of step missed our check against measurements. Against 6 measured barriers to the desorption of H₂ from Si, Ge and diamond, and of HCl and HBr from Ge, with zero-point terms added and the lowest of our mechanisms for each, r²SCAN+rVV10 was off by 0.33 eV on average (15% of their mean size), and too high in 4. On the same structures the error was 0.34 eV (15%) in HSE06-D3(BJ), 0.43 eV (19%) in rev-vdW-DF2, 0.49 eV (21%) in RPBE. Of 8 differences over 0.3 eV between those cases, r²SCAN+rVV10 had the right sign in 8, and was off by 0.63 eV (39%) on average. Most of the references rest on desorption peaks with an assumed prefactor, and are uncertain by about 15%. The largest misses, on diamond, are each for one mechanism. ", "In 94 random steps of this kind, a second search with two to four times the tries found a path more than 0.1 eV lower, or one with no barrier, in 6, where barriers averaged 1.0 eV. Six slower ones hadn't ended, and neither search can find a mechanism that wasn't among its routes.", "On our structures, mostly of non-metals, VASP's single points repeated 133 of r²SCAN+rVV10's barriers to 0.008 eV on average (1% of their mean size), and 159 reaction energies to 0.012 eV (1%). A finer k-mesh moved such values by under 0.01 eV on average (under 1%), and by 0.17 eV at most.", "Energies are electronic ones, extrapolated to no smearing, with no zero-point, thermal or entropy terms and no spin–orbit coupling. They hold for this slab and coverage, and the slab's size wasn't varied for this case."], "reacting_bonds": {"site_and_mechanism": "the two groups join and leave", "bonds_to_form": ["Cl162–H161"], "bonds_to_break": ["Si12–H161"], "pairs_that_the_search_drew_together": ["Si11–Si12"], "bonds_free_to_break_or_stay": ["Si11–Cl162"]}, "outcome": "One saddle was found on the path.", "values": [{"quantity": "barrier", "definition": "The energy of the saddle less that of the surface before the step.", "eV": {"r²SCAN+rVV10": 2.12, "HSE06-D3(BJ)": 2.2, "rev-vdW-DF2": 1.94, "RPBE": 2.02, "ωB97M-V": 2.42}, "agreement": "The slab's 4 methods with dispersion span 0.48 eV, or 23% of r²SCAN+rVV10's value.", "zero_point_term_to_add_eV": {"r²SCAN+rVV10": -0.09}}, {"quantity": "reverse barrier", "definition": "The energy of the saddle less that of the path's end.", "eV": {"r²SCAN+rVV10": 1.22, "HSE06-D3(BJ)": 1.35, "rev-vdW-DF2": 1.11, "RPBE": 1.39, "ωB97M-V": 1.45}, "agreement": "The slab's 4 methods with dispersion span 0.34 eV, or 28% of r²SCAN+rVV10's value.", "zero_point_term_to_add_eV": {"r²SCAN+rVV10": -0.04}}, {"quantity": "reaction energy", "definition": "The energy of the products apart less that of the surface before the step. It's negative where the step releases energy. The surface after was relaxed from this path's end, and may not be in its lowest form.", "eV": {"r²SCAN+rVV10": 1.03, "HSE06-D3(BJ)": 1.02, "rev-vdW-DF2": 0.95, "RPBE": 0.53, "ωB97M-V": 1.13}, "agreement": "The slab's 4 methods with dispersion agree on the sign, and span 0.18 eV, or 17% of r²SCAN+rVV10's value. RPBE, without dispersion, has the same sign as r²SCAN+rVV10.", "zero_point_term_to_add_eV": {"r²SCAN+rVV10": -0.07}}, {"quantity": "reaction energy before anything leaves", "definition": "The energy of the path's end less that of the surface before the step.", "eV": {"r²SCAN+rVV10": 0.89, "HSE06-D3(BJ)": 0.85, "rev-vdW-DF2": 0.83, "RPBE": 0.62, "ωB97M-V": 0.98}, "agreement": "The slab's 4 methods with dispersion agree on the sign, and span 0.15 eV, or 17% of r²SCAN+rVV10's value. RPBE, without dispersion, has the same sign as r²SCAN+rVV10.", "zero_point_term_to_add_eV": {"r²SCAN+rVV10": -0.05}}, {"quantity": "desorption energy of what leaves", "definition": "The energy of the products apart less that of the path's end. It includes the surface's relaxation afterwards, and no barrier to it was searched for.", "eV": {"r²SCAN+rVV10": 0.14, "HSE06-D3(BJ)": 0.17, "rev-vdW-DF2": 0.12, "RPBE": -0.09, "ωB97M-V": 0.15}, "agreement": "The slab's 4 methods with dispersion agree on the sign, and span 0.05 eV, or 36% of r²SCAN+rVV10's value. RPBE, without dispersion, has the opposite sign to r²SCAN+rVV10.", "zero_point_term_to_add_eV": {"r²SCAN+rVV10": -0.01}}], "rate_constants": {"about": "log₁₀ of rates in s⁻¹ over one saddle at one site, by harmonic transition-state theory. Each takes its method's energies, and r²SCAN+rVV10's quantum vibrations of the atoms that the zero-point terms cover, with those under 50 cm⁻¹ raised to that. The spread is that of the methods with dispersion. It isn't the whole error, since tunnelling, other paths, anharmonic motion and the other atoms' entropy are left out. None is given where a barrier is too low for the theory, or from a molecule that the method binds by under 3kT. They haven't been checked against measurements, and aren't rates of growth or etching.", "tables": [{"of": "From the surface before the step over the saddle.", "rates": [{"celsius": 300, "log10_per_second": {"r²SCAN+rVV10": -5.2, "HSE06-D3(BJ)": -5.9, "rev-vdW-DF2": -3.6, "RPBE": -4.4, "ωB97M-V": -7.9}, "spread_in_decades": 4.3}, {"celsius": 400, "log10_per_second": {"r²SCAN+rVV10": -2.5, "HSE06-D3(BJ)": -3.1, "rev-vdW-DF2": -1.2, "RPBE": -1.8, "ωB97M-V": -4.8}, "spread_in_decades": 3.6}, {"celsius": 500, "log10_per_second": {"r²SCAN+rVV10": -0.5, "HSE06-D3(BJ)": -1.0, "rev-vdW-DF2": 0.7, "RPBE": 0.1, "ωB97M-V": -2.5}, "spread_in_decades": 3.2}]}, {"of": "Backwards from the path's end over the saddle. The molecule can desorb instead, so this doesn't rank gases by how readily they react.", "rates": [{"celsius": 300, "log10_per_second": {"r²SCAN+rVV10": null, "HSE06-D3(BJ)": -0.6, "rev-vdW-DF2": null, "RPBE": null, "ωB97M-V": null}}]}]}, "states": {"about": "All of these are r²SCAN+rVV10's, unless a key names another method. An atom's number is its place in the cell, and a bonded neighbour is any atom within about 1.3 times the sum of the covalent radii, which at a saddle can be a mere contact. Energies count from the surface before the step, with any arriving gas far away. An imaginary wavenumber is from DFT's curvature along a direction that the optimiser's model gave, so its size is a lower limit. Stiff vibrations are the harmonic ones above 1300 cm⁻¹, of the atoms around the reacting bonds alone. Bader's charges are left out where their basins were doubtful, and on a slab with covalent bonds between like atoms, where their signs can mislead. Löwdin's are on another scale, and are too positive by the electrons that their orbitals miss, as their mean shows. A slab's gap and edges are those of the whole thin slab at its k-points, surface states and underside included, so they aren't the material's own. Those points omit Γ, so they can overstate even the slab's gap, and serve only to compare states. Where a molecule has no bound empty level, its LUMO is a state of its box. The dipole is the whole cell's, and is positive where its positive end is on top.", "in_order": [{"state": "the surface before the step", "is": "a minimum", "energy_eV": 0.0, "lengths_Å": {"Cl162–H161": 2.79, "Si12–H161": 1.48, "Si11–Si12": 4.44, "Si11–Cl162": 2.07}, "stiff_vibrations_per_cm": [2146, 2156, 2225], "bonded_neighbours_Å": {"Si11": "H145 1.49, Cl162 2.07, Ge23 2.41, Ge27 2.41", "Si12": "H161 1.48, H146 1.49, Ge28 2.41, Ge24 2.41", "H161": "Si12 1.48", "Cl162": "Si11 2.07"}, "loewdin_charges_e": {"Si11": 0.52, "Si12": 0.31, "H161": -0.05, "Cl162": -0.24, "mean of all atoms": 0.03}, "gap_eV": {"r²SCAN+rVV10": 1.67, "HSE06-D3(BJ)": 2.08}, "band_edges_from_the_vacuum_eV": {"r²SCAN+rVV10": {"highest_filled": -5.19, "lowest_empty": -3.52}, "HSE06-D3(BJ)": {"highest_filled": -5.39, "lowest_empty": -3.31}}, "dipole_e_Å": 0.08}, {"state": "the path's start", "is": "a minimum", "energy_eV": 0.0, "lengths_Å": {"Cl162–H161": 2.8, "Si12–H161": 1.48, "Si11–Si12": 4.45, "Si11–Cl162": 2.07}}, {"state": "the saddle", "is": "a saddle", "energy_eV": 2.12, "lengths_Å": {"Cl162–H161": 1.91, "Si12–H161": 1.72, "Si11–Si12": 2.89, "Si11–Cl162": 3.17}, "angles_deg": {"Si12–H161–Cl162": 122, "Si11–Cl162–H161": 27}, "imaginary_wavenumber_per_cm": 600, "stiff_vibrations_per_cm": [1499, 2200, 2201], "bonded_neighbours_Å": {"Si11": "H145 1.49, H161 1.72, Ge27 2.41, Ge23 2.42, Si12 2.89", "Si12": "H146 1.49, H161 1.72, Ge28 2.41, Ge24 2.42, Si11 2.89", "H161": "Si12 1.72, Si11 1.72", "Cl162": "none"}, "loewdin_charges_e": {"Si11": 0.38, "Si12": 0.38, "H161": 0.04, "Cl162": -0.5, "mean of all atoms": 0.03}, "gap_eV": {"r²SCAN+rVV10": 1.66, "HSE06-D3(BJ)": 2.06}, "dipole_e_Å": -0.24}, {"state": "the path's end", "is": "a minimum", "energy_eV": 0.89, "lengths_Å": {"Cl162–H161": 1.28, "Si12–H161": 3.24, "Si11–Si12": 2.41, "Si11–Cl162": 4.06}, "stiff_vibrations_per_cm": [2134, 2145, 2924], "bonded_neighbours_Å": {"Si11": "H145 1.50, Si12 2.41, Ge27 2.42, Ge23 2.42", "Si12": "H146 1.50, Si11 2.41, Ge28 2.42, Ge24 2.42", "H161": "Cl162 1.28", "Cl162": "H161 1.28"}, "loewdin_charges_e": {"Si11": 0.18, "Si12": 0.18, "H161": 0.27, "Cl162": -0.18, "mean of all atoms": 0.03}, "gap_eV": {"r²SCAN+rVV10": 1.62, "HSE06-D3(BJ)": 2.03}, "dipole_e_Å": 0.11}, {"state": "the surface after the step", "is": "a minimum", "lengths_Å": {"Si11–Si12": 2.41}, "stiff_vibrations_per_cm": [2150, 2158], "bonded_neighbours_Å": {"Si11": "H145 1.49, Si12 2.41, Ge23 2.42, Ge27 2.42", "Si12": "H146 1.49, Si11 2.41, Ge28 2.42, Ge24 2.42"}, "loewdin_charges_e": {"Si11": 0.19, "Si12": 0.19, "mean of all atoms": 0.03}, "gap_eV": {"r²SCAN+rVV10": 1.62, "HSE06-D3(BJ)": 2.03}, "band_edges_from_the_vacuum_eV": {"r²SCAN+rVV10": {"highest_filled": -5.11, "lowest_empty": -3.49}, "HSE06-D3(BJ)": {"highest_filled": -5.3, "lowest_empty": -3.27}}, "dipole_e_Å": 0.2}, {"state": "the leaving gas", "is": "a molecule of HCl", "lengths_Å": {"Cl162–H161": 1.28}, "stiff_vibrations_per_cm": [2970], "bonded_neighbours_Å": {"H161": "Cl162 1.28", "Cl162": "H161 1.28"}, "loewdin_charges_e": {"H161": 0.28, "Cl162": -0.19, "mean of all atoms": 0.05}, "homo_lumo_gap_eV": {"r²SCAN+rVV10": 7.77, "HSE06-D3(BJ)": 8.29}}]}, "structures": {"about": "Positions in Å of the reacting groups and the atoms that hold them, with the vacuum along +z. The slab is periodic in its plane, so two bonded atoms may be printed a cell apart. The minima and saddles are r²SCAN+rVV10's.", "the path's start": "Si11 7.72 8.00 15.34; Si12 12.17 8.00 15.39; Ge23 8.08 5.98 14.09; Ge24 11.93 5.99 14.09; Ge27 8.08 10.02 14.09; Ge28 11.93 10.01 14.09; H145 6.25 8.01 15.61; H146 13.58 8.00 15.87; H161 11.30 8.00 16.59; Cl162 8.58 8.00 17.23", "the saddle": "Si11 8.56 8.03 15.30; Si12 11.44 8.03 15.29; Ge23 8.11 5.95 14.14; Ge24 11.89 5.95 14.13; Ge27 8.15 10.05 14.03; Ge28 11.85 10.05 14.03; H145 7.97 8.19 16.65; H146 12.03 8.19 16.65; H161 10.00 7.50 16.06; Cl162 10.00 6.07 17.33", "the path's end": "Si11 8.80 8.01 15.26; Si12 11.21 8.01 15.26; Ge23 8.13 5.99 14.09; Ge24 11.87 5.99 14.09; Ge27 8.13 10.01 14.07; Ge28 11.87 10.01 14.07; H145 8.30 8.04 16.67; H146 11.70 8.03 16.67; H161 9.92 7.18 18.12; Cl162 9.99 5.98 18.57"}, "run_times": ["relaxations with the learned potential PET-MAD and D3(BJ) (162 atoms): 38 s on 8 vCPUs (AMD EPYC).", "search for the step's paths with the learned potential PET-MAD and D3(BJ) (162 atoms): 930 s on 16 vCPUs (Intel Xeon).", "r²SCAN+rVV10 relaxation in our DFT code, with the learned potential PET-MAD choosing the steps, 2 runs (160 to 162 atoms): 91 to 147 s each on 16 vCPUs (AMD EPYC).", "r²SCAN+rVV10 single point in our DFT code, with a search for lower electronic states, 6 runs (160 to 162 atoms): 190 to 888 s each on 16 vCPUs (AMD EPYC, Intel Xeon, Intel Xeon 6975P-C).", "r²SCAN+rVV10 search for saddles and their ends in our DFT code, with the learned potential PET-MAD choosing the steps (162 atoms): 8,505 s on 16 vCPUs (Intel Xeon).", "r²SCAN+rVV10 relaxation of a molecule in our DFT code, with the learned potential PET-MAD choosing the steps (2 atoms): 16 s on 8 vCPUs (AMD EPYC).", "r²SCAN+rVV10 single point of a molecule in our DFT code, with a search for lower electronic states (2 atoms): 16 s on 8 vCPUs (AMD EPYC).", "rev-vdW-DF2 single point of a molecule in our DFT code, with a search for lower electronic states (2 atoms): 13 s on 8 vCPUs (AMD EPYC).", "RPBE single point of a molecule in our DFT code, with a search for lower electronic states (2 atoms): 8 s on 8 vCPUs (AMD EPYC).", "HSE06-D3(BJ) single point of a molecule in our DFT code, with a search for lower electronic states (2 atoms): 13 s on 8 vCPUs (AMD EPYC).", "ωB97M-V single point of a molecule in our DFT code, with a search for lower electronic states (2 atoms): 33 s on 8 vCPUs (AMD EPYC).", "rev-vdW-DF2 single point in our DFT code, with a search for lower electronic states (162 atoms): 169 s on 16 vCPUs (AMD EPYC).", "RPBE single point in our DFT code, with a search for lower electronic states (162 atoms): 176 s on 16 vCPUs (AMD EPYC).", "HSE06-D3(BJ) single point in our DFT code, with a search for lower electronic states (162 atoms): 35 s on one H200.", "ωB97M-V single point in our DFT code, with a search for lower electronic states (162 atoms): 116 s on one H100.", "rev-vdW-DF2 single points on 3 structures in our DFT code, with a search for lower electronic states (162 atoms): 696 s on 16 vCPUs (Intel Xeon 6975P-C).", "RPBE single points on 3 structures in our DFT code, with a search for lower electronic states (162 atoms): 972 s on 16 vCPUs (Intel Xeon).", "HSE06-D3(BJ) single points on 3 structures in our DFT code, with a search for lower electronic states (162 atoms): 105 s on one H100.", "ωB97M-V single points on 3 structures in our DFT code, with a search for lower electronic states (162 atoms): 314 s on one H100.", "r²SCAN+rVV10 force constants by finite differences in our DFT code, 4 runs (160 to 162 atoms): 1,174 to 5,114 s each on 16 vCPUs (AMD EPYC, Intel Xeon).", "r²SCAN+rVV10 force constants by finite differences in our DFT code (2 atoms): 25 s on 8 vCPUs (AMD EPYC)."]}